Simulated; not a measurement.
{"formula": "Sc2ZrZn", "space_group": "P4/mmm", "property": "relaxed structure and formation energy", "method": {"name": "r²SCAN", "program": "dft", "known_error": "On alloys and other crystals with few anions or none in our tests, it missed measured formation enthalpies by 0.05 eV per atom and volumes by 1.5% on average. Its competing phases and elements may have used any of our builds. Put on one zero, their energies agreed within 0.13 meV per atom in nine of ten, but about one magnetic run in fifty ended in another state."}, "notes": ["A learned potential took the relaxation's first steps, and DFT finished it. No distortion of lower symmetry was looked for, except any that an order of spins or orbitals brings, so the crystal may be unstable against one.", "The hull is built from a list of measured and predicted phases of these elements, in the same method. Most of those were relaxed by a learned potential and then loosely by DFT, which in a few left the potential's cell as it was.", "In our tests the cohesive energies of 22 transition metals missed by 0.4 eV per atom on average, and a compound carries its elements' errors in proportion.", "The states at the Fermi level are averaged over about 0.1 eV.", "The formation energy is relative to hcp Sc (ferromagnetic in r²SCAN, unlike the real metal; the moments lower that metal by about 40 meV per Sc atom), ω-Zr (lower in r²SCAN than its usual form) and hcp Zn.", "Our list of phases has no other structure of this formula, so none was compared."], "caution": "Some of these results are doubtful; see the notes after them.", "values": {"formation_energy_eV_per_atom": -0.192, "energy_above_hull_meV_per_atom": 33, "cohesive_energy_eV_per_atom": 4.0, "band_gap_eV": 0.0, "states_at_fermi_level_per_eV_per_atom": 0.92, "unenhanced_sommerfeld_coefficient_mJ_per_K2_per_mol_of_atoms": 2.16, "density_g_per_cm3": 4.83, "volume_Å3_per_atom": 21.2, "magnetic_order": "antiferromagnetic", "kind_of_order_is_decided_in_this_method": false, "net_moment_μB_per_formula_unit": 0.0, "dimensions_of_bonding": 3, "is_polar": false, "nearest_neighbours_Å": {"Sc–Zn": 2.9, "Sc–Zr": 3.22}, "neighbours": {"Sc": "4 Zn at 2.90 Å, 4 Zr at 3.22 Å and 5 Sc (4 at 3.24 and 1 at 3.57 Å)", "Zr": "8 Sc at 3.22 Å and 4 Zr at 3.24 Å [cuboctahedron]", "Zn": "8 Sc at 2.90 Å and 4 Zn at 3.24 Å [distorted cuboctahedron]"}, "lowest_mixture_of_other_formulas": [{"formula": "Sc2Zn", "space_group": "Pnma", "share_of_atoms": 0.656, "formation_energy_eV_per_atom": -0.295, "structure_is_from": "OQMD"}, {"formula": "ScZr8", "space_group": "P6/mmm", "share_of_atoms": 0.281, "formation_energy_eV_per_atom": -0.02, "structure_is_by_analogy": true}, {"formula": "ScZn", "space_group": "Pm-3m", "share_of_atoms": 0.062, "formation_energy_eV_per_atom": -0.407, "structure_is_from": "the Materials Project"}], "energy_above_that_mixture_meV_per_atom": 33}, "structure": {"cell": {"a": 3.238, "c": 8.086}, "sites": [["Sc", "2g", 0, 0, 0.2792], ["Zr", "1c", 0.5, 0.5, 0], ["Zn", "1d", 0.5, 0.5, 0.5]], "relaxed_in": "r²SCAN", "before_relaxation": {"source": "a calculated one from the Alexandria database", "space_group": "P4/mmm", "cell": {"a": 3.243, "c": 8.072}, "sites": [["Sc", "2g", 0, 0, 0.276], ["Zr", "1c", 0.5, 0.5, 0], ["Zn", "1d", 0.5, 0.5, 0.5]]}}, "notes_on_the_results": {"notes": ["The magnetic order is undecided, since the lowest states are too close to rank with confidence. Only some starts reach its moments, and DFT often gives such a metal moments that the real one lacks, so this one's may not be real."]}, "run_times": {"relaxation_and_ground_state": ["The learned potential PET-MAD, first guess at the structure, which DFT may not use (4 atoms): 18 s on 4 vCPUs (AMD EPYC).", "r²SCAN single point, 16 runs: from 8 s (4 atoms, 576 k-points, light settings) to 34 s (8 atoms, 288 k-points, spin-polarised, light settings) on 4 vCPUs (AMD EPYC), summing to 4.6 min.", "r²SCAN single point (8 atoms, 1,280 k-points, spin-polarised): 27 s on 16 vCPUs (AMD EPYC).", "r²SCAN relaxation (4 atoms, 432 k-points, 6 steps): 10 s on 4 vCPUs (AMD EPYC).", "r²SCAN relaxation (4 atoms, 2,560 k-points, 5 steps): 14 s on 16 vCPUs (AMD EPYC).", "r²SCAN single point with band energies (8 atoms, 1,280 k-points, bands at 144 k-points, spin-polarised): 26 s on 16 vCPUs (AMD EPYC).", "Together these used 38 vCPU-minutes."]}}